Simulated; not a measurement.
{"fragment": "O3", "formula": "O3", "covered_by": "acac*, 3 in the cell, or 1.7 a nm²", "abbreviations": {"acac": "acetylacetonate, C5H7O2"}, "face": "Rh(211)", "about": "Part of a network of reactions for the thermal atomic layer deposition of Rh on itself. The slab was cut from the crystal at rev-vdW-DF2's lattice (a = 3.811 Å), and is 8.4 Å thick, with its lowest 50% of atoms held. It has (111) terraces three atoms wide, between (100) steps. In rev-vdW-DF2's tests of this slab with Cl, CO and an adatom, a finer k-mesh than the energies' moved an energy of adsorption by up to 0.02 eV (1.3%), a wider cell (where the site was the same) by 0.006 eV (0.4%), and more held layers by 0.03 eV (1.7%), where the percentages are of those energies' mean size. The clean slab has no moment in rev-vdW-DF2, but r²SCAN+rVV10 has a magnetic state that is 2 meV an atom lower, which isn't used.", "method": "Plane-wave PAW DFT in our DFT code. rev-vdW-DF2 made the structures and vibrations, from starts that learned potentials proposed, and r²SCAN+rVV10, optB88-vdW and RPBE are single points on those structures. optB88-vdW is close kin to rev-vdW-DF2, so their agreement shows little. RPBE has no dispersion, so it binds large fragments too weakly, to the slab and to each other. A star marks what is adsorbed. Energies are electronic, with no zero-point energy unless they say so. PET-MAD ran with D3 dispersion. The slab is Rh120, with its lowest 60 atoms held, in a cell of 1.78 nm² by 27.5 Å, with a dipole correction. Its k-mesh is 2×2 shifted for structures and 2×2 shifted for energies, which are extrapolated from a Gaussian smearing of 0.2 eV. Each energy had a search for lower electronic states. rev-vdW-DF2's also tested for a magnet, and the other methods have spin only where it found one. In a bond or a structure the slab's atoms are marked (s) and the layer's (l), and z is from the slab's highest atom under the layer alone. Atoms count as bonded within 1.22 times the sum of their covalent radii plus 0.1 Å, and hollows of different stacking aren't told apart. Wavenumbers are with the slab held still, so by the reduced mass the stretch of a bond to one of its atoms is too low, by up to about half where that atom is much the lighter. The layer is held still too, so the stretch of a heavy atom's bond to one of its light atoms can be several times too low. The layer's copies are spectators, and whatever the equation names is added to them. Every structure has that same count, which stay whole on the slab but are arranged anew, and its energy is taken against the layer alone, as its own search arranged it, which needn't be the lowest way. What is added can squeeze the spectators into the rest of a small cell, which can cost more than on a wide face at this coverage. Only a metal atom that is added, bare or in a complex, may bond to spectators, and not if one of its ligands is their like. Any other bond to one counts as another species, and so as another step. Whether such a layer would form, or last at a process's temperature, isn't tested here.", "the_layer_alone_in_rev-vdW-DF2": {"copies_by_their_bonds": {"C to 1 Rh (×2); O to 1 Rh (×2)": 2, "C to 1 Rh (×3); O to 1 Rh (×2)": 1}}, "known_errors": ["Against 9 binding energies of H, O and small molecules on Ru, Rh and Ir, derived from measurements, the mean absolute error was 0.33 eV (29% of the mean size) in rev-vdW-DF2, 0.49 (43%) in r²SCAN+rVV10, 0.33 (29%) in optB88-vdW and 0.29 (25%) in RPBE. In rev-vdW-DF2, all of them were too strong. RPBE's error is mostly that of NH₃ and two alkanes, which it binds too weakly or not at all. In rev-vdW-DF2, 7 differences between them of over 0.2 eV (0.61 on average) were 25% off, and 100% had the right sign. So rev-vdW-DF2 missed our pass mark (0.2 eV and 25%, with differences under 50% off and 85% right in sign). Trends between faces are barely tested. No measured case had a halogen, a precursor or a large ligand, or was on Mo or a compound.", "That check is of clean faces. Among spectators only two values were checked, water's binding among O on Ru and CO's barrier to burning among O on Rh (with 0.44 of a layer, against the measured 0.5), and the mean absolute error was 0.18 eV (20% of the mean size) in rev-vdW-DF2, 0.33 (37%) in r²SCAN+rVV10, 0.18 (21%) in optB88-vdW and 0.27 (30%) in RPBE. These are too few for a pass.", "A lower arrangement may exist. A fragment that is no step's reactant has seldom had such a start.", "Of 161 random states and tops on covered faces, a search twice as long from another seed found one lower by over 0.1 eV for 29 (18%), by 1.12 eV at most, and only a higher one for 25. It found one for 1 of the 2 that had none.", "In 14 random cases with no spin in the narrower cells, VASP's r²SCAN+rVV10 gave the saddles' heights over their two ends within 0.008 eV of this program's on average (1.0% of their mean size), and 0.04 eV at worst."], "search": "The learned potential PET-MAD relaxed 56 starts, and then 32 changes to the lowest. The starts brought the free molecule down onto the layer or into a hole in it, or took its poses from the clean face, so a lower form may lie behind a barrier. Some were set aside, as it broke up (25 starts). Another learned potential relaxed the lowest again. DFT relaxed 5 of the proposed structures.", "reaction": "O3(g) → O3*", "its_energy_eV": {"covered": {"rev-vdW-DF2": -0.58, "r²SCAN+rVV10": -0.58, "optB88-vdW": -0.68, "RPBE": -0.32, "range": "0.36 eV, 67% of their mean size (0.10 eV without RPBE)", "signs": "agree"}, "clean": {"rev-vdW-DF2": -3.05, "r²SCAN+rVV10": -3.37, "optB88-vdW": -3.12, "RPBE": -2.37}}, "entrance": "PET-MAD pressed the molecule through the layer onto the slab and lifted it off in several ways, and DFT relaxed only the highest point of the lowest one or two, with the height of its centre held and springs that keep its bonds from stretching far, which can raise it. A point whose layer then moved by over 0.8 Å is passed over, so the easiest way in may be lower. It lay 4.8 Å from the slab, and at -0.44 eV against the free molecule in rev-vdW-DF2. So no clear barrier over the gas was seen, but the potential may hide one further in. The layer moved by up to 0.8 Å in that relaxation, so a point further in may lie higher.", "in_rev-vdW-DF2": {"bonded": "it lies clear of the slab", "bonded_on_the_clean_face": "O to 1 Rh (×2)", "bonds_to_the_slab_Å": "none, and the nearest contact is 4.88 Å", "own_bonds_Å": {"O1–O2": 1.31, "O2–O3": 1.3}, "bader_charge_e": -0.37, "bader_charges_e": {"O1": -0.26, "O2": 0.14, "O3": -0.25}, "work_function_eV": {"the_layer_alone": 4.52, "with_it": 5.22}, "moment_of_the_cell_μB": 0.37, "wavenumbers_cm-1": "25 30 48 69 94 118 661 960 1061", "to_the_nearest_spectators_Å": ["O1–H(l) 2.39", "O3–C(l) 2.95", "O1–H(l) 4.94"], "structure_Å": "O1 0.00 0.00 4.71; O2 -0.27 -1.24 5.01; O3 0.70 -2.10 4.89; H(l) -0.70 0.65 2.52; C(l) 1.37 -2.05 2.02; H(l) 3.91 1.63 2.18"}, "notes": ["Some of the clean face's values are from a cell of another width.", "O3* is bound differently on the clean face (O to 1 Rh (×2)), so the two faces' values are of unlike states."], "doubts": ["Some of these results are doubtful; see the notes after them."], "notes_on_the_results": {"doubts": ["O3* has a moment, but r²SCAN+rVV10 would make the whole slab a magnet. So that method ran without spin, and its energy includes rev-vdW-DF2's change with spin, of -0.03 eV.", "In rev-vdW-DF2 4 of 5 starts of O3* didn't stay as they were. The lowest of those became O2* + O*, 4.04 eV below the given state, which may be short-lived.", "On PET-MAD 25 of 56 starts of O3* broke up, so it may split where it reaches the slab, as most of those starts put it in a ready hole in the layer. Its state is only the lowest that stayed whole.", "In rev-vdW-DF2 3 of 5 starts of O3* on the clean face didn't stay as they were. The lowest of those became O2* + O*, 2.14 eV below the given state, which may be short-lived.", "On PET-MAD 97 of 112 starts of O3* on the clean face broke up, so it may split as it lands. Its state is only the lowest that stayed whole."]}, "run_times": ["a search for a fragment's layers with the learned potential PET-MAD (260 atoms): 11,988 s on 16 vCPUs (AMD EPYC).", "anneals by molecular dynamics, and relaxations with a learned potential, and not DFT (162 atoms): 139 s on one shared H100.", "relaxations with a learned potential, and not DFT, 2 runs (162 to 165 atoms): 2 to 3 s each on one shared H100.", "rev-vdW-DF2 relaxation of a slab in our DFT code, 13 runs (162 to 165 atoms): 449 to 3,444 s each on 16 vCPUs (AMD EPYC, Intel Xeon).", "rev-vdW-DF2 single point on a slab in our DFT code, with a search for lower electronic states, 8 runs (162 to 165 atoms): 105 to 3,225 s each on 16 vCPUs (AMD EPYC, Intel Xeon).", "a search for a fragment's poses with the learned potential PET-MAD (123 atoms): 1,705 s on 16 vCPUs (Intel Xeon).", "a search for a fragment's poses among spectators with the learned potential PET-MAD (165 atoms): 2,479 s on 16 vCPUs (Intel Xeon).", "r²SCAN+rVV10 single point on a slab in our DFT code, with a search for lower electronic states, 4 runs (162 to 165 atoms): 286 to 393 s each on 16 vCPUs (AMD EPYC).", "optB88-vdW single point on a slab in our DFT code, with a search for lower electronic states, 4 runs (162 to 165 atoms): 106 to 1,212 s each on 16 vCPUs (AMD EPYC, Intel Xeon).", "RPBE single point on a slab in our DFT code, with a search for lower electronic states, 4 runs (162 to 165 atoms): 85 to 355 s each on 16 vCPUs (AMD EPYC, Intel Xeon).", "rev-vdW-DF2 relaxation with a molecule's height held in our DFT code, with the learned potential PET-MAD choosing the steps, 2 runs (165 atoms): 595 to 1,553 s each on 16 vCPUs (AMD EPYC, Intel Xeon).", "rev-vdW-DF2 force constants of an adsorbate by finite differences in our DFT code (165 atoms): 1,514 s on 16 vCPUs (Intel Xeon)."]}